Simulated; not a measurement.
{"formula": "ZnCrSi4O10", "space_group": "P4/ncc", "property": "effective masses", "method": {"name": "r²SCAN+U without spin–orbit coupling or phonons, as the bare bands' conductivity masses, averaged over each edge's carriers at 300 K", "program": "The DFT code and BoltzTraP2 26.3.1"}, "notes": ["A carrier's mass is the harmonic mean over directions.", "The distance to the next band is the least at one k-point, among the states within 0.1 eV of the edge.", "The moments are held in their order, which a real crystal may have lost at 300 K. Another order, even of nearly the same energy, can halve or double a heavy mass.", "Values are capped at 50 mₑ. A heavier mass is only rough, and the interpolation's noise can make it far too light.", "These masses can depend strongly on the U, and with the same U two codes differed by a quarter in one of our tests. Real carriers in such a crystal may hop as small polarons, which are left out.", "The remaining notes are on the crystal's structure and ground state.", "In our tests on oxides, the gap in r²SCAN with a U missed measured ones by 0.5 eV on average, and was about as often too wide as too narrow.", "r²SCAN+U can choose the wrong magnetic order, or give one to a crystal that really has none."], "caution": "Some of these results are doubtful; see the notes after them.", "structure": {"origin_choice": 2, "cell": {"a": 7.224, "c": 14.762}, "sites": [["Zn", "4b", 0.75, 0.25, 0], ["Cr", "4c", 0.25, 0.25, 0.0676], ["Si", "16g", 0.0131, 0.5932, 0.1448], ["O", "8f", 0.5637, 0.4363, 0.25], ["O", "16g", 0.002, 0.187, 0.8741], ["O", "16g", 0.0206, 0.6667, 0.4255]], "relaxed_in": "r²SCAN+U (U = 1 eV on Cr)", "starting_structure": "a calculated one from the Materials Project"}, "values": {"electron_mass_mₑ": 0.56, "electron_masses_by_direction_mₑ": {"in the ab plane": 0.58, "along c": 0.53}, "electron_density_of_states_mass_mₑ": 0.55, "effective_density_of_conduction_states_at_300_K_per_cm3": 1e+19, "conduction_bottom_at": "Γ", "distance_to_the_next_conduction_band_of_its_spin_eV": 0.26, "hole_mass_mₑ": "over 50", "hole_masses_by_direction_mₑ": {"in the ab plane": "over 50", "along c": "over 50"}, "hole_density_of_states_mass_mₑ": "over 50", "valence_top_at": "M", "distance_to_the_next_valence_band_of_its_spin_eV": 0.0}, "ground_state": {"method": "r²SCAN+U", "program": "dft", "energy_above_hull_meV_per_atom": 88, "magnetic_order": "antiferromagnetic", "kind_of_order_is_decided_in_this_method": false}, "notes_on_the_results": {"notes": ["The valence band comes within 0.02 eV of its top at Γ too.", "Holes, whose edge lies at M: 570 mₑ in the ab plane and 490 along c, with a harmonic mean of 540. Their band comes within 0.02 eV of that edge at Γ, where the gap counts as direct. Their density-of-states mass, with all bands and valleys, is 55 mₑ. Four bands of one spin meet at the edge, to within 5 meV.", "The remaining notes are on the crystal's structure and ground state.", "The magnetic order is undecided, since the lowest states are too close to rank with confidence.", "The gap depends on the order: in r²SCAN+U and on the same k-points, another state, with a net moment of 2.0 μB per formula unit, has a gap that is 0.10 eV narrower."], "on_the_method": {"known_error": "We have no test on magnets or on bands as narrow as its holes', whose masses depend strongly on the functional and the U, and whose real carriers often hop as small polarons."}}, "run_times": {"this_property": ["r²SCAN+U single point with band energies, 9 runs (64 atoms, 75 k-points, spin-polarised): from 42 s (bands at 1 k-point) to 11 min (bands at 160 k-points) on 16 vCPUs (Intel Xeon), summing to 50 min.", "BoltzTraP2, band interpolation and Boltzmann transport (64 atoms, 24 bands, 119 irreducible k-points): 5 s on 4 vCPUs (AMD EPYC).", "Together these used 13 vCPU-hours."]}}